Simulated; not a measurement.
{"kind": "a ferroelectric domain wall's energy and its barrier to moving", "material": "ZrO₂", "phase": "the polar orthorhombic phase (Pca2₁), with its long axis a, its polar and spacer layers of oxygen stacked along b, and its polar axis c. Its non-polar parent is taken as the cubic fluorite", "condition": "a bulk crystal strained across its polar axis, by +3% along a and 0% along b, with c relaxed, as in a film", "wall": "180° wall on (010), with the tetragonal pattern kept and the polar layers in register", "domains": "B is A under the operation (−a,b,−c) about a cation's site of the cubic fluorite. The tetragonal pattern is the oxygen columns' alternating shift along a.", "route": "As the wall moves, each oxygen stays within its own tetrahedron of cations.", "method": "Plane-wave PAW DFT at 0 K, with no applied field and no zero-point energy, in our DFT code, whose builds are named with the runs below. The main method is r²SCAN+rVV10, on whose forces the structures were relaxed. The periodic cell has 132 sites and two walls, and is 56 Å long. Its first two vectors are the single domain's, and its third was free, under that domain's own stress, so that the energies are enthalpies. The two domains were joined at a plane and relaxed, from 1 start. The learned potential PET-MAD then relaxed 15 shaken or shifted copies of one wall, and DFT tried 1 of the other forms that it found. The step is a climbing elastic band of 7 images, on which one wall moves by 5.06 Å to its next like place, everywhere at once. PET-MAD relaxed 4 starting paths, and DFT 1 of them, with steps that the potential proposed. For those starts and steps, a rough term for long-range electric fields was added to the potential. All that was done again in r²SCAN and PBEsol, each from its own relaxed crystal. The values in LDA and HSE06 are single points on the main method's structures, stretched to each one's own lattice, which tend to agree better than separate relaxations would. At this wall the LDA can favour the form halfway through a step, where it usually has no point. So its barriers, which count from a band's ends, can lie far under its highest climbs, as they did by 21 to 69% in three alloys that are rich in Zr. Our DFT code's energies are on a 4×4×1 k-mesh through Γ, where the relaxations had it shifted, at a cutoff of 540 eV (510 in HSE06). Its search for lower electronic states was on for each of those points, which were closed shells, without spin. A real wall moves far more easily, by small nuclei and with the help of heat.", "numerical_checks": "In a few early wurtzites and PbTiO₃, VASP's wall energies and barriers on the same structures lay within 3% of these. In 19 walls a search three times as wide changed no energy by over 0.1%, and lowered no barrier by over 3.4 mJ/m² (7%). In short cells of 17 wurtzites and PbTiO₃ the RPA's wall energies lay 3 to 14% over r²SCAN's, and its barriers within 9%. In AgI, CuI and CuBr its energies were 25 to 290% higher, and its barriers up to 41%. In nine fluorites its energies lay within 3%, but for the Pbca wall's, which were about 10 mJ/m² (35 to 71%) lower, and its barriers were up to 54% higher. In longer cells GaN's values moved by under 1%, and the energy and barrier of PbTiO₃'s 90° wall by 1.5 and 11%.", "series": ["The 180° wall on (010), with the tetragonal pattern kept and the polar layers in register, moving so that each oxygen stays within its own tetrahedron of cations, in bulk ZrO₂ that is strained across its polar axis, changing the strain along a"], "lab_check": "No measured wall energy, barrier or binding energy was found for HfO₂ or ZrO₂, so these values are unchecked. Of the first twelve 180° walls calculated in Hf₀.₅Zr₀.₅O₂, the main method's lowest is the one that is locally Pbca, which is the one that has been imaged (PMC8814215). That is a weak test, since earlier calculations agree. A preprint's line scans find more La at two of HfO₂'s walls than in the domains (arXiv:2603.15041), and our mark, set beforehand, was that La paired with a vacancy binds by over 0.05 eV at more than half of the walls. It does so at four of the six that were calculated, one of them by only 0.07 eV, and the other two give no binding, since the vacancy hops. That too is weak, as it tests only a sign, and our rule for telling a hop was settled after those runs.", "wall_energy_mJ_per_m2": {"r²SCAN+rVV10": 268.7, "r²SCAN": 234.3, "PBEsol": 265.5, "LDA": 324.9, "HSE06": 224.0}, "barrier_to_one_step_mJ_per_m2": {"r²SCAN+rVV10": 31.8, "r²SCAN": 34.2, "PBEsol": 35.9, "LDA": 32.1, "HSE06": 40.4}, "agreement": "The methods agree on the sign of the wall's energy, and span 31% of the largest value. The methods agree on the sign of the barrier, and span 21% of the largest value.", "frame": "The wall lies in the xy plane, with the domain A above it and B below, and a step moves it upwards, so that B grows. From the non-polar parent, A's cations are shifted against its anions towards +x, and B's towards −x, and at a 90° wall both towards +z as well. A row is a line of atoms along x.", "in_r²SCAN+rVV10": {"single_domain": {"lattice_Å": {"a": 5.43, "b": 5.06, "c": 5.046}, "tensile_stress_GPa": {"a": 8.9, "b": 2.7, "c": 0.0}, "change_of_polarisation_as_the_wall_passes_by_Berry_phases_µC_per_cm2": 93.2}, "expansion_across_the_wall_pm": 11, "offset_of_A's_cation_lattice_from_B's_along_x_and_y_pm": [-5, 0], "rows_across_the_wall": {"columns": "element, height above the wall (Å), shift along x (Å) from the middle of its four cations in the cubic parent", "rows": ["O -7.6 0.519", "O -7.6 0.528", "O -5.0 -0.011", "O -5.0 -0.001", "O -2.5 0.379", "O -2.5 0.434", "O 0.0 -0.004", "O 0.0 0.000", "O 2.5 -0.381", "O 2.5 -0.434", "O 5.1 0.011", "O 5.1 0.002", "O 7.6 -0.520", "O 7.6 -0.527"]}, "bonds_and_charges": {"about": "An ion's neighbours are the counter-ions within 1.27 times the mean of its three shortest bonds.", "in_a_domain": {"O": {"least_and_most_Bader_charge": [-1.35, -1.34]}, "Zr": {"ions_by_number_of_neighbours": {"7": 4}, "shortest_mean_longest_bond_Å": [2.036, 2.177, 2.336], "least_and_most_Bader_charge": [2.69, 2.69]}}, "within_2.9_Å_of_the_wall": {"O": {"least_and_most_Bader_charge": [-1.36, -1.33]}, "Zr": {"ions_by_number_of_neighbours": {"7": 4}, "shortest_mean_longest_bond_Å": [2.031, 2.199, 2.498], "least_and_most_Bader_charge": [2.69, 2.69]}}, "the_same_at_the_top_of_the_step": {"O": {"least_and_most_Bader_charge": [-1.35, -1.33]}, "Zr": {"ions_by_number_of_neighbours": {"8": 4}, "shortest_mean_longest_bond_Å": [2.043, 2.265, 2.551], "least_and_most_Bader_charge": [2.69, 2.69]}}}, "step": {"wall's_area_in_the_cell_Å2": 27.4, "images'_energies_meV": [0, 18, 42, 54, 54, 54, 45, 19, 0], "share_of_the_step's_dipole_by_formal_charges": [0.0, 0.13, 0.25, 0.41, 0.51, 0.61, 0.74, 0.87, 1.0], "furthest_move": "O, by 1.03 Å", "order": "The cell's 2 moving rows go together.", "field_that_would_tilt_every_image_below_the_start_to_first_order_MV_per_cm": 2.1}}, "in_r²SCAN": {"lattice_Å": {"a": 5.445, "b": 5.072, "c": 5.066}, "tensile_stress_GPa": {"a": 8.0, "b": 2.3, "c": 0.0}, "change_of_polarisation_as_the_wall_passes_by_Berry_phases_µC_per_cm2": 86.1}, "in_PBEsol": {"lattice_Å": {"a": 5.414, "b": 5.05, "c": 5.031}, "tensile_stress_GPa": {"a": 8.6, "b": 2.6, "c": 0.0}, "change_of_polarisation_as_the_wall_passes_by_Berry_phases_µC_per_cm2": 95.3}, "band_edges": {"about": "On the k-mesh, with the potentials lined up in the middles of the domains.", "r²SCAN+rVV10": {"gap_of_a_single_domain_eV": 4.371, "gap_of_the_cell_with_walls_eV": 4.249, "shifts_of_its_valence_and_conduction_edges_eV": [0.16, 0.04]}, "HSE06": {"gap_of_a_single_domain_eV": 5.486, "gap_of_the_cell_with_walls_eV": 5.375, "shifts_of_its_valence_and_conduction_edges_eV": [0.16, 0.04]}}, "structure_in_r²SCAN+rVV10": {"about": "The atoms within 5.5 Å of the plane where the domains were joined, in Å.", "cell": [[5.046, 0.0, 0.0], [0.0, 5.43, 0.0], [-0.001, 0.007, 55.887]], "atoms": ["O 1.277 1.182 -5.247", "O 3.800 1.533 -5.247", "O 1.287 3.890 -4.951", "O 3.810 4.256 -4.951", "Zr 0.016 2.568 -3.905", "Zr 2.539 0.148 -3.905", "O 1.691 1.899 -2.802", "O 4.215 0.817 -2.803", "O 1.746 4.653 -2.302", "O 4.269 3.494 -2.303", "Zr 0.086 -0.091 -1.234", "Zr 2.610 2.807 -1.234", "O 1.260 1.110 0.007", "O 3.784 1.605 0.005", "O 1.264 3.779 0.004", "O 3.787 4.366 0.004", "Zr -0.080 2.805 1.241", "Zr 2.443 -0.091 1.242", "O 0.835 1.898 2.812", "O 3.358 0.815 2.812", "O 0.782 4.651 2.312", "O 3.305 3.492 2.311", "Zr -0.011 0.147 3.913", "Zr 2.512 2.567 3.912", "O 1.251 1.182 5.256", "O 3.774 1.533 5.256", "O 1.242 3.889 4.961", "O 3.765 4.255 4.961"]}, "run_times": ["r²SCAN+rVV10 relaxation of the unit cell in our DFT code, with starts or steps proposed by the learned potential PET-MAD, and its Berry phases, 2 runs (12 atoms): 42 to 87 s each on 8 vCPUs (AMD EPYC).", "r²SCAN+rVV10 relaxations and elastic bands of a clean wall in our DFT code, with starts or steps proposed by the learned potential PET-MAD and a rough term for long-range fields (132 atoms): 2,023 s on 16 vCPUs (AMD EPYC).", "r²SCAN+rVV10 single points in our DFT code, with a search for lower electronic states (132 atoms): 842 s on 16 vCPUs (Intel Xeon).", "LDA relaxation of the unit cell in our DFT code, with starts or steps proposed by the learned potential PET-MAD, and its Berry phases, 2 runs (12 atoms): 42 to 75 s each on 8 vCPUs (AMD EPYC, Intel Xeon).", "LDA single points in our DFT code, with a search for lower electronic states (132 atoms): 204 s on 16 vCPUs (Intel Xeon).", "HSE06 relaxation of the unit cell in our DFT code, with starts or steps proposed by the learned potential PET-MAD, 2 runs (12 atoms): 51 to 175 s each on 8 vCPUs (AMD EPYC, Intel Xeon).", "HSE06 single points in our DFT code, with a search for lower electronic states (132 atoms): 5,943 s on 32 vCPUs (AMD EPYC 9755).", "r²SCAN relaxation of the unit cell in our DFT code, with starts or steps proposed by the learned potential PET-MAD, and its Berry phases, 2 runs (12 atoms): 49 to 123 s each on 8 vCPUs (AMD EPYC, Intel Xeon).", "r²SCAN relaxations and elastic bands of a clean wall in our DFT code, with starts or steps proposed by the learned potential PET-MAD and a rough term for long-range fields (132 atoms): 3,084 s on 16 vCPUs (AMD EPYC).", "r²SCAN single points in our DFT code, with a search for lower electronic states (132 atoms): 670 s on 16 vCPUs (AMD EPYC).", "PBEsol relaxation of the unit cell in our DFT code, with starts or steps proposed by the learned potential PET-MAD, and its Berry phases, 2 runs (12 atoms): 51 to 99 s each on 8 vCPUs (AMD EPYC, AMD EPYC 9755).", "PBEsol relaxations and elastic bands of a clean wall in our DFT code, with starts or steps proposed by the learned potential PET-MAD and a rough term for long-range fields (132 atoms): 5,213 s on 16 vCPUs (Intel Xeon).", "PBEsol single points in our DFT code, with a search for lower electronic states (132 atoms): 172 s on 16 vCPUs (AMD EPYC)."]}